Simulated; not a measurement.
{"formula": "KNa2BN2", "space_group": "I4/mmm", "property": "surface energy and band edges", "of": {"face": "(1 1 0)", "termination": "half a plane of Na, with KBN2 at 1.49 Å beneath it as cut"}, "method": {"name": "r²SCAN on a slab, with HSE06 for the band edges that are marked so", "program": "dft", "known_error": "In our tests on ten faces, ionisation energies were on average 0.4 eV off in HSE06 and 0.8 in r²SCAN, and up to 1.1 and 1.7 too low (MgO), and seven faces' affinities 0.3 and 0.4 eV off on average, and up to 0.9 and 1.2; the surface energy is untested."}, "notes": ["The band edges are the crystal's own, and leave out the face's states in the gap.", "The cut leaves half of one plane on each side, and a face that ends in a whole plane can have very different values.", "The slab is bare and stoichiometric. A learned potential (PET-OMat) chose its cut and starting positions, from which r²SCAN relaxed it, with its middle held. A reconstruction may have been missed.", "The remaining notes are on the crystal's structure and ground state.", "The gap in r²SCAN is typically 20 to 30% too narrow, by our tests."], "caution": "Some of these results are doubtful; see the notes after them.", "values": {"surface_energy_J_per_m2": 0.71, "ionisation_energy_eV": 1.89, "electron_affinity_eV": -0.57, "ionisation_energy_hse06_eV": 2.32, "electron_affinity_hse06_eV": -0.76, "gap_at_face_eV": 1.1, "empty_surface_states_below_conduction_bottom_eV": 1.36, "tensile_surface_stress_averaged_over_directions_N_per_m": -0.1, "outer_atoms_move_out_from_slab_middle_A": {"Na": -0.17}}, "structure": {"cell": {"a": 4.206, "c": 10.272}, "sites": [["K", "2a", 0, 0, 0], ["Na", "4d", 0, 0.5, 0.25], ["B", "2b", 0, 0, 0.5], ["N", "4e", 0, 0, 0.3691]], "relaxed_in": "r²SCAN", "starting_structure": "a calculated one from the Materials Project", "slab": {"atoms": 42, "thickness_A": 20.8, "surface_cell": {"a": 5.95, "b": 5.93, "gamma": 120.1}}}, "ground_state": {"method": "r²SCAN", "program": "dft", "energy_above_hull_meV_per_atom": 0, "magnetic_order": "none"}, "notes_on_the_results": {"notes": ["The lowest of the face's empty states lies only 0.79 eV under the vacuum level, and so may reach well outside the face.", "The cut breaks 13.1 Na–N (2.43 Å) bonds per nm², besides 13.1 K–N (3.26 Å), 13.1 K–Na (3.32 Å) and 13.1 Na–B (3.32 Å) contacts, for the two new faces together."]}, "run_times": {"this_property": ["The learned potential PET-OMat, first guess at the structure, which DFT may not use (6 atoms): 11 s on 4 vCPUs (AMD EPYC).", "The learned potential PET-OMat, screening and relaxations of candidate slabs, 3 runs (at most 128 atoms): from 64 s (1 face) to 4.6 min (13 faces) on 16 vCPUs, summing to 6.8 min.", "r²SCAN relaxation in a fixed cell, 6 runs (cell with vacuum): from 11 s (30 atoms, 9 k-points, 6 steps) to 39 s (96 atoms, 4 k-points, 6 steps) on 16 vCPUs, summing to 2.3 min.", "r²SCAN single point, 7 runs (cell with vacuum): from 15 s (60 atoms, 4 k-points) to 30 s (72 atoms, 12 k-points) on 16 vCPUs (AMD EPYC), summing to 2.4 min.", "r²SCAN single point, 5 runs: from 6 s (6 atoms, 144 k-points) to 28 s (30 atoms, 16 k-points, cell with vacuum) on 4 vCPUs (AMD EPYC), summing to 70 s.", "r²SCAN single point with band energies, 3 runs (cell with vacuum): from 33 s (42 atoms, 16 k-points, bands at 38 k-points) to 65 s (96 atoms, 6 k-points, bands at 14 k-points) on 16 vCPUs (AMD EPYC), summing to 2.7 min.", "r²SCAN single point with band energies, 2 runs (6 atoms, bands at 1 k-point): 5 s (147 k-points) and 5 s (75 k-points) on 4 vCPUs (AMD EPYC).", "HSE06 single point with band energies (6 atoms, 147 k-points, bands at 1 k-point): 8 s on 16 vCPUs (AMD EPYC).", "HSE06 single point, 3 runs (cell with vacuum): from 31 s (30 atoms, 9 k-points) to 95 s (60 atoms, 4 k-points) on 16 vCPUs (AMD EPYC), summing to 3.4 min.", "Together these used 4.8 vCPU-hours.", "These runs were for 3 cuts of its faces together."]}}